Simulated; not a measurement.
{"material": "amorphous SiO₂/largely crystalline HfO₂ with an oxide layer of 75% Zr and 25% Sn", "family": "dipole layers between amorphous silica and largely crystalline hafnia", "design": {"dopant": "Zr", "codopant": "Sn", "share": 25}, "added_cations_1e14_per_cm2": {"Sn": 1.81, "Zr": 5.44}, "method": "Learned potentials made this structure. NEP89 quenched the two films, and PET-MAD relaxed them, and then, with every mass set to 25 u, melted the middle of the stack at 5000 K, held it at 3200 K for 4.5 ps, cooled it to 1400 K in 9 ps and then to 100 K, and relaxed it. r²SCAN at 500 eV (PAW, Γ point, dipole correction) then relaxed it for up to 12 steps, towards 0.12 eV/Å. Atoms tagged 0 stayed where the potentials put them, and those tagged 2 moved as one body. The undoped stacks' and crystalline oxides' values were calculated beforehand in the DFT code, with the same PAW files. A threshold shift is the vacuum step of a blank, which is the same stack with a layer of HfO₂, less this stack's.", "check_against_measurements": "This method missed its check: for six elements, differences between mean shifts were 0.32 V off, where 0.25 was allowed and predicting no change gives 0.44. That supports a large change's direction, and not its size. The other quantities are unchecked. No measured shift was compared for Sn. No measured shift was compared for Zr.", "limits": "There is no silicon channel, gate metal or fixed charge, and the layer was put at the interface by hand. The potentials have no explicit long-range electrostatics. PET-MAD's energies favour large dipoles more than r²SCAN's do, so it probably exaggerates differences between layers. The slab's free faces can set its gap. The melt's height is fixed by an assumed volume for each oxide, which the added thickness mostly repeats.", "note": "This is one small glass. Its step scatters from glass to glass by 0.6 to 1.2 V, depending on the layer, so only the mean of many is a prediction. A state's shares are as the DFT code divides it among the atoms, and another division would give other shares.", "zero_of_the_shifts": "The blank only adds HfO₂ to HfO₂, which should shift nothing, yet its vacuum step lies 0.26 ± 0.05 V from that of the stack with no layer, for an unknown cause. So the zero of these shifts is unsure by about that much, and those from the blank were mostly more negative than the measured ones. This layer's mean shift is negative from the blank and positive from the stack with no layer, so the calculation doesn't show which way it moves a threshold.", "threshold_shift_of_all_cells_V": {"mean": -0.15, "standard_error": 0.069, "cells": 124, "mean_from_the_stack_with_no_layer": 0.107}, "r2SCAN": {"vacuum_step_hafnia_less_silica_eV": -1.683, "slab_gap_eV": 4.137, "highest_filled_state_shares": {"Si": 0.03, "O": 0.95, "Hf": 0.0, "Zr": 0.0, "Sn": 0.01}, "lowest_empty_state_shares": {"Si": 0.03, "O": 0.51, "Hf": 0.05, "Zr": 0.13, "Sn": 0.28}, "threshold_shift_V": 0.442, "largest_force_left_eV_per_angstrom": 0.09, "dopants": {"Sn": {"effective_coordination_number": 4.81, "oxygen_bond_angstrom": 2.008, "share_of_its_oxygens_on_Si": 0.56, "share_of_its_oxygens_on_Hf": 0.22}, "Zr": {"effective_coordination_number": 5.15, "oxygen_bond_angstrom": 2.077, "share_of_its_oxygens_on_Si": 0.23, "share_of_its_oxygens_on_Hf": 0.62}}, "Si_O_Si_bridges": 41, "oxygens_on_one_Si": 14, "O_O_bonds": 0}, "structure_from_the_learned_potentials": {"cell_angstrom": [10.5, 10.5, 29.0], "elements": "Si Si O O O O Si Si O Si Si Si O O Si O O O O O Si Si Si O Si Si O O Si Si O Si O O O O O Si Si O O O O O O O O O O O Si O Si O O O Si O O O Si O O O O O O O O Si Si O O O O O Hf Hf Hf O O O Hf O O O O O Hf O Hf O Hf O O O O Hf O O Hf O Hf Hf Hf O O Hf Hf O Hf O O O O O Hf O O O O O Hf Hf Hf O Hf O Hf O O O O O O Hf O O O O O Hf O Hf O O O O O O Zr O O O Zr Zr O O O O Sn O Zr Zr O Sn O Zr", "tags": "111011101000100000101010100111110001000011100110010010100101111001100101112111111212122221212121122212221112112222121112212121122211112222221121111111111111111111111111", "positions_angstrom": [[3.553, 9.412, 12.752], [8.109, 1.083, 9.103], [1.858, 5.692, 9.468], [2.651, 1.291, 7.132], [2.387, 10.412, 13.25], [0.234, 1.57, 12.057], [4.414, 8.114, 15.26], [8.625, 1.405, 6.022], [0.12, 4.347, 12.889], [2.862, 2.906, 7.062], [1.826, 6.92, 8.415], [10.411, 3.842, 5.973], [4.98, 2.326, 11.686], [6.499, 3.457, 7.296], [7.624, 4.631, 7.34], [4.256, 3.054, 6.141], [7.015, 5.874, 6.516], [8.949, 10.359, 5.6], [7.695, 8.323, 12.609], [7.37, 8.236, 5.474], [0.054, 0.286, 11.003], [3.783, 0.12, 7.169], [2.599, 4.318, 9.871], [3.461, 9.398, 6.138], [8.788, 8.147, 11.464], [7.291, 8.768, 8.68], [8.755, 1.414, 7.666], [1.94, 2.825, 13.655], [0.989, 3.028, 12.316], [7.623, 3.97, 10.194], [7.362, 0.23, 13.903], [4.966, 3.963, 11.664], [2.096, 7.242, 5.269], [6.136, 8.044, 7.79], [7.091, 1.838, 5.536], [4.53, 4.422, 13.145], [9.135, 4.276, 6.885], [0.604, 6.722, 5.756], [6.324, 7.329, 6.327], [3.176, 3.6, 8.521], [3.323, 9.011, 11.174], [3.672, 7.324, 16.488], [7.423, 2.404, 9.764], [7.843, 4.937, 8.903], [9.776, 2.42, 5.39], [9.964, 9.338, 11.545], [1.672, 8.32, 9.196], [1.421, 3.504, 6.556], [3.222, 7.095, 7.592], [8.924, 4.157, 11.117], [3.409, 7.758, 6.114], [8.639, 8.682, 7.721], [9.293, 5.192, 12.316], [4.869, 7.239, 5.605], [7.879, 8.143, 10.073], [10.0, 7.893, 5.491], [8.78, 8.806, 6.073], [1.493, 0.136, 10.23], [7.026, 10.352, 8.928], [5.916, 7.558, 14.97], [9.256, 6.994, 16.326], [9.532, 6.682, 11.672], [1.666, 3.434, 10.882], [5.224, 0.85, 6.945], [3.758, 9.966, 8.63], [3.595, 8.163, 13.839], [6.406, 4.458, 11.134], [0.204, 5.249, 5.136], [0.657, 6.54, 7.374], [2.61, 9.517, 9.794], [5.748, 2.313, 6.424], [9.38, 0.731, 10.001], [3.492, 4.217, 18.038], [10.226, 0.813, 14.971], [7.976, 2.51, 23.859], [8.226, 5.297, 13.535], [7.646, 9.541, 18.387], [4.849, 0.8, 19.783], [4.774, 4.369, 19.661], [4.561, 1.814, 14.864], [3.86, 9.435, 19.386], [2.726, 6.015, 23.852], [10.424, 7.693, 19.68], [10.418, 2.513, 23.802], [2.421, 5.074, 15.655], [7.978, 6.009, 23.854], [2.72, 9.514, 23.856], [10.372, 7.766, 21.845], [9.123, 7.762, 23.432], [1.978, 2.51, 16.217], [6.536, 9.51, 22.331], [6.256, 2.45, 20.193], [9.124, 0.759, 23.434], [1.0, 5.951, 20.193], [7.649, 4.257, 22.042], [9.052, 2.48, 20.062], [6.26, 0.659, 18.367], [3.87, 0.761, 23.432], [5.122, 0.76, 21.847], [7.651, 0.758, 22.046], [2.301, 2.57, 18.38], [5.123, 7.759, 21.845], [3.87, 7.763, 23.429], [3.872, 4.262, 23.433], [7.58, 2.543, 18.606], [3.832, 6.322, 19.223], [7.312, 10.05, 16.3], [1.287, 6.015, 22.326], [5.094, 7.82, 19.761], [6.264, 4.274, 18.373], [6.536, 6.009, 22.33], [7.65, 7.761, 22.044], [5.122, 4.26, 21.849], [10.374, 0.761, 21.846], [1.07, 9.479, 20.132], [10.419, 6.014, 23.799], [2.579, 6.062, 17.532], [6.328, 9.544, 20.214], [1.073, 2.64, 20.116], [2.4, 7.766, 22.037], [2.401, 0.764, 22.04], [9.122, 7.735, 17.826], [6.535, 2.507, 22.332], [5.358, 0.792, 16.497], [1.284, 9.515, 22.326], [4.659, 9.625, 15.839], [10.149, 0.748, 19.727], [10.414, 9.515, 23.801], [1.287, 2.514, 22.328], [2.725, 2.514, 23.857], [8.803, 0.859, 18.112], [9.088, 9.419, 19.779], [6.482, 7.794, 18.292], [8.753, 4.189, 18.274], [5.161, 9.51, 23.799], [9.123, 4.259, 23.429], [5.167, 2.51, 23.805], [5.169, 6.014, 23.805], [7.972, 9.51, 23.864], [2.401, 4.263, 22.042], [3.735, 2.524, 19.915], [10.208, 4.287, 19.73], [10.373, 4.26, 21.843], [3.767, 3.798, 14.827], [1.999, 9.906, 16.192], [6.954, 2.285, 16.549], [5.03, 10.078, 12.841], [1.116, 0.818, 18.331], [9.078, 8.077, 15.172], [5.406, 4.481, 15.613], [7.548, 5.917, 18.526], [6.199, 6.02, 20.224], [0.078, 6.07, 16.209], [3.936, 4.667, 10.664], [8.381, 1.372, 15.315], [0.565, 4.093, 15.868], [7.199, 2.645, 13.917], [9.012, 6.11, 19.892], [1.432, 7.706, 18.201], [7.952, 5.962, 16.409], [7.367, 8.778, 14.468], [0.917, 4.192, 17.939], [1.666, 0.821, 14.868], [7.312, 4.381, 15.057], [3.788, 1.043, 17.832], [5.784, 1.352, 13.186], [9.206, 3.362, 15.536], [2.217, 9.627, 18.108]]}, "structure_after_r2SCAN": {"cell_angstrom": [10.5, 10.5, 29.0], "elements": "Si Si O O O O Si Si O Si Si Si O O Si O O O O O Si Si Si O Si Si O O Si Si O Si O O O O O Si Si O O O O O O O O O O O Si O Si O O O Si O O O Si O O O O O O O O Si Si O O O O O Hf Hf Hf O O O Hf O O O O O Hf O Hf O Hf O O O O Hf O O Hf O Hf Hf Hf O O Hf Hf O Hf O O O O O Hf O O O O O Hf Hf Hf O Hf O Hf O O O O O O Hf O O O O O Hf O Hf O O O O O O Zr O O O Zr Zr O O O O Sn O Zr Zr O Sn O Zr", "tags": "111011101000100000101010100111110001000011100110010010100101111001100101112111111212122221212121122212221112112222121112212121122211112222221121111111111111111111111111", "positions_angstrom": [[3.794, 9.389, 12.562], [8.123, 1.068, 9.095], [1.9, 5.712, 9.489], [2.651, 1.291, 7.132], [2.697, 10.476, 13.051], [0.269, 1.59, 11.987], [4.684, 8.047, 15.073], [8.625, 1.405, 6.022], [0.283, 4.414, 12.76], [2.862, 2.906, 7.062], [1.826, 6.92, 8.415], [10.411, 3.842, 5.973], [5.092, 2.319, 11.517], [6.499, 3.457, 7.296], [7.624, 4.631, 7.34], [4.256, 3.054, 6.141], [7.015, 5.874, 6.516], [8.949, 10.359, 5.6], [7.796, 8.178, 12.49], [7.37, 8.236, 5.474], [0.098, 0.282, 10.952], [3.783, 0.12, 7.169], [2.683, 4.353, 9.857], [3.461, 9.398, 6.138], [8.899, 8.117, 11.354], [7.291, 8.768, 8.68], [8.755, 1.414, 7.666], [1.918, 2.84, 13.625], [1.058, 3.026, 12.229], [7.704, 3.956, 10.179], [7.549, 0.142, 13.685], [5.068, 3.953, 11.581], [2.096, 7.242, 5.269], [6.136, 8.044, 7.79], [7.091, 1.838, 5.536], [4.611, 4.33, 13.07], [9.135, 4.276, 6.885], [0.604, 6.722, 5.756], [6.324, 7.329, 6.327], [3.176, 3.6, 8.521], [3.387, 8.906, 11.058], [3.956, 7.317, 16.34], [7.468, 2.391, 9.778], [7.843, 4.937, 8.903], [9.776, 2.42, 5.39], [10.031, 9.336, 11.503], [1.635, 8.338, 9.152], [1.421, 3.504, 6.556], [3.222, 7.095, 7.592], [9.071, 4.135, 11.009], [3.409, 7.758, 6.114], [8.639, 8.682, 7.721], [9.46, 5.225, 12.15], [4.869, 7.239, 5.605], [7.93, 8.122, 10.022], [10.0, 7.893, 5.491], [8.78, 8.806, 6.073], [1.544, 0.137, 10.213], [7.026, 10.352, 8.928], [6.155, 7.428, 14.774], [9.595, 6.904, 16.0], [9.714, 6.685, 11.48], [1.8, 3.405, 10.846], [5.224, 0.85, 6.945], [3.758, 9.966, 8.63], [3.844, 8.172, 13.673], [6.53, 4.473, 11.149], [0.204, 5.249, 5.136], [0.657, 6.54, 7.374], [2.621, 9.492, 9.753], [5.748, 2.313, 6.424], [9.406, 0.701, 9.968], [3.938, 4.126, 17.697], [10.541, 0.609, 14.806], [8.413, 2.438, 23.526], [8.409, 5.332, 13.363], [8.052, 9.464, 18.114], [5.269, 0.746, 19.465], [5.208, 4.293, 19.342], [4.898, 1.728, 14.624], [4.296, 9.359, 19.069], [3.163, 5.943, 23.519], [10.81, 7.619, 19.362], [10.854, 2.441, 23.469], [2.777, 5.068, 15.444], [8.415, 5.937, 23.521], [3.156, 9.442, 23.523], [10.808, 7.694, 21.512], [9.559, 7.69, 23.098], [2.44, 2.462, 15.958], [6.972, 9.438, 21.998], [6.688, 2.369, 19.876], [9.56, 0.687, 23.101], [1.452, 5.871, 19.834], [8.086, 4.185, 21.709], [9.484, 2.413, 19.74], [6.682, 0.601, 18.064], [4.306, 0.689, 23.099], [5.558, 0.688, 21.514], [8.088, 0.686, 21.712], [2.717, 2.504, 18.08], [5.559, 7.687, 21.512], [4.306, 7.691, 23.096], [4.309, 4.19, 23.1], [8.017, 2.463, 18.299], [4.238, 6.212, 18.97], [7.693, 9.965, 16.042], [1.723, 5.943, 21.992], [5.503, 7.734, 19.427], [6.697, 4.189, 18.07], [6.973, 5.937, 21.997], [8.087, 7.69, 21.71], [5.558, 4.189, 21.516], [10.81, 0.689, 21.513], [1.504, 9.41, 19.806], [10.855, 5.942, 23.466], [2.89, 5.944, 17.341], [6.764, 9.457, 19.888], [1.494, 2.566, 19.796], [2.836, 7.694, 21.704], [2.838, 0.693, 21.707], [9.511, 7.614, 17.52], [6.972, 2.435, 21.999], [5.762, 0.714, 16.21], [1.72, 9.443, 21.993], [5.031, 9.554, 15.61], [10.584, 0.676, 19.396], [10.851, 9.443, 23.468], [1.723, 2.442, 21.995], [3.161, 2.442, 23.524], [9.215, 0.764, 17.832], [9.521, 9.333, 19.473], [6.89, 7.718, 17.972], [9.179, 4.121, 17.948], [5.597, 9.438, 23.466], [9.56, 4.187, 23.096], [5.603, 2.438, 23.472], [5.605, 5.942, 23.472], [8.408, 9.439, 23.531], [2.837, 4.192, 21.709], [4.159, 2.467, 19.617], [10.637, 4.216, 19.39], [10.809, 4.188, 21.51], [4.134, 3.713, 14.829], [2.383, 9.783, 15.917], [7.384, 2.216, 16.237], [5.268, 10.052, 12.496], [1.552, 0.74, 18.011], [9.385, 8.009, 14.878], [5.8, 4.388, 15.466], [7.973, 5.84, 18.23], [6.628, 5.952, 19.899], [0.384, 5.96, 15.814], [4.05, 4.704, 10.599], [8.732, 1.29, 14.951], [0.949, 4.04, 15.418], [7.511, 2.584, 13.581], [9.439, 6.025, 19.598], [1.766, 7.636, 17.894], [8.286, 5.89, 16.125], [7.6, 8.682, 14.332], [1.347, 4.154, 17.619], [1.975, 0.753, 14.705], [7.665, 4.256, 14.848], [4.215, 0.993, 17.539], [6.035, 1.306, 12.906], [9.584, 3.256, 15.203], [2.634, 9.507, 17.822]]}, "run_times": ["melt and quench of 2 cells with the learned potential PET-MAD, 64 runs (168 atoms): 4,384 to 7,392 s each on 4 vCPUs (AMD EPYC).", "r²SCAN relaxation, 128 runs (168 atoms): 112 to 1,447 s each on 16 vCPUs (AMD EPYC, Intel Xeon).", "HSE06 single point, 4 runs (168 atoms): 461 to 690 s each on 16 vCPUs (AMD EPYC, Intel Xeon)."]}